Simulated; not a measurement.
{"formula": "IrSn", "space_group": "P6_3/mmc", "property": "phonon spectrum", "method": {"name": "harmonic phonons by finite displacements in r²SCAN", "program": "The DFT code for the forces and phonopy 4.13 for the interpolation, with our own scripts for the force constants and sums", "known_error": "In our tests on crystals that r²SCAN makes metals without moments, the entropy at 298 K was typically 2% from the measured one and at worst 13% too low (13 crystals), the highest optical frequency at Γ, without any longitudinal shift, typically 4% and at worst 14% (14), and the zone's boundary wasn't tested."}, "notes": ["The force constants are from frozen waves at 8 distinct wavevectors, on a superlattice that is at least 11 Å across.", "The electrons are smeared by 0.15 eV, which weakens any anomaly that comes from the Fermi surface.", "The sums over the modes are given whether or not the crystal survives to each temperature, and leave out anharmonicity, thermal expansion and the electrons' part.", "The k-points can move a metal's low modes far: in our tests a denser mesh raised one by half in one metal, and made a large imaginary one real in another.", "An instability that the Fermi surface causes between the calculated wavevectors could be missed, as could a weak one to a uniform strain.", "The Debye temperature is that of a Debye spectrum with the same mean frequency, and can lie far from the usual one, which rests on the sound waves.", "The dispersion's lines are in the reciprocal axes of the conventional cell, and run from Γ up to the wave that doubles the primitive cell. A point with * is interpolated, which is least sure for the lowest branches, and can make a real mode imaginary.", "The values leave out spin–orbit coupling."], "structure": {"cell": {"a": 3.989, "c": 5.634}, "sites": [["Ir", "2a", 0, 0, 0], ["Sn", "2c", "1/3", "2/3", 0.25]], "relaxed_in": "r²SCAN", "starting_structure": "a measured one from the Crystallography Open Database"}, "values": {"has_imaginary_modes": false, "highest_frequency_cm-1": 202, "optical_frequencies_at_gamma_cm-1": [103, 103, 138, 153, 160, 160, 171, 171, 171], "frequencies_at_zone_boundary_cm-1": {"M": [24, 32, 65, 87, 105, 132, 141, 158, 165, 180, 188, 202], "L": [77, 77, 78, 78, 106, 106, 163, 163, 171, 171, 190, 190], "A": [77, 77, 77, 77, 122, 122, 160, 160, 165, 165, 165, 165]}, "dispersion_cm-1": {"(ζ, 0, 0)": {"ζ = 0": [0, 0, 0, 103, 103, 138, 153, 160, 160, 171, 171, 171], "ζ = 1/8*": [19, 33, 47, 103, 104, 132, 138, 159, 168, 173, 174, 179], "ζ = 1/4": [30, 59, 81, 94, 106, 111, 139, 157, 164, 177, 182, 192], "ζ = 3/8*": [33, 54, 74, 84, 106, 123, 141, 157, 164, 180, 187, 200], "ζ = 1/2": [24, 32, 65, 87, 105, 132, 141, 158, 165, 180, 188, 202]}, "(ζ, ζ, 0)": {"ζ = 0": [0, 0, 0, 103, 103, 138, 153, 160, 160, 171, 171, 171], "ζ = 1/6*": [43, 67, 87, 89, 101, 105, 140, 162, 163, 176, 186, 195], "ζ = 1/4": [61, 69, 83, 86, 96, 97, 147, 161, 172, 181, 187, 201], "ζ = 1/3*": [75, 78, 78, 87, 87, 90, 156, 156, 181, 181, 185, 202], "ζ = 1/2": [24, 32, 65, 87, 105, 132, 141, 158, 165, 180, 188, 202]}, "(0, 0, ζ)": {"ζ = 0": [0, 0, 0, 103, 103, 138, 153, 160, 160, 171, 171, 171], "ζ = 1/8*": [22, 22, 36, 101, 101, 140, 152, 160, 160, 170, 171, 171], "ζ = 1/4*": [43, 43, 70, 97, 97, 146, 148, 161, 161, 167, 170, 170], "ζ = 3/8*": [61, 61, 89, 89, 99, 138, 153, 163, 163, 164, 168, 168], "ζ = 1/2": [77, 77, 77, 77, 122, 122, 160, 160, 165, 165, 165, 165]}}, "density_of_states": {"bin_width_cm-1": 20, "percent_of_modes": [0, 2, 9, 10, 12, 12, 5, 12, 21, 15, 1]}, "mean_frequency_cm-1": 128, "mean_frequency_by_element_cm-1": {"Ir": 112, "Sn": 143}, "debye_temperature_of_the_mean_frequency_K": 245, "widest_gap_cm-1": 0, "zero_point_energy_meV_per_atom": 23.7, "vibrational_free_energy_meV_per_atom": {"50 K": 23, "100 K": 17, "200 K": -7, "298 K": -43, "600 K": -197, "1000 K": -461}, "vibrational_entropy_J_per_K_mol_atoms": {"50 K": 5.5, "100 K": 15.6, "200 K": 30.3, "298 K": 39.7, "600 K": 56.9, "1000 K": 69.5}, "isochoric_heat_capacity_J_per_K_mol_atoms": {"50 K": 10.1, "100 K": 18.7, "200 K": 23.1, "298 K": 24.1, "600 K": 24.7, "1000 K": 24.9}, "isochoric_specific_heat_at_298_K_J_per_g_K": 0.155, "mean_on_site_force_constant_N_per_m": {"Ir": 167, "Sn": 158}, "rms_displacement_along_one_axis_at_298_K_Å": {"Ir": 0.075, "Sn": 0.078}, "rms_displacement_along_one_axis_at_0_K_Å": {"Ir": 0.031, "Sn": 0.035}, "rms_displacement_by_axis_at_298_K_Å": {"Ir": {"c": 0.064, "perpendicular to c": 0.08}, "Sn": {"c": 0.083, "perpendicular to c": 0.076}}}, "ground_state": {"method": "r²SCAN", "program": "dft", "energy_above_hull_meV_per_atom": 0, "magnetic_order": "none"}, "notes_on_the_results": {"notes": ["The zone's boundary is listed only where a wave doubles the cell. The softest mode there has 53% of its kinetic energy on Ir and 47% on Sn. Sn moves furthest.", "The spectrum has no gap wider than 6 cm⁻¹."]}, "run_times": {"this_property": ["r²SCAN single point (4 atoms, 2,560 k-points): 9 s on 4 vCPUs (AMD EPYC).", "r²SCAN single point, 18 runs: from 16 s (4 atoms, 2,560 k-points) to 3.4 min (16 atoms, 640 k-points) on 16 vCPUs (AMD EPYC), summing to 28 min.", "phonopy, phonon spectrum and thermal properties from given force constants (4 atoms): 1 s on 4 vCPUs (AMD EPYC).", "phonopy, phonon density of states from given force constants (4 atoms): 1 s on 4 vCPUs (AMD EPYC).", "phonopy, phonon dispersion from given force constants (4 atoms): 1 s on 4 vCPUs (AMD EPYC).", "Together these used 7.6 vCPU-hours."]}}